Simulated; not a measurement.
{"formula": "YMgZn17", "space_group": "R3m", "property": "plasma frequency and Fermi velocity", "method": {"name": "r²SCAN", "program": "The DFT code and BoltzTraP2 26.3.1", "known_error": "In our tests on 28 metals, its plasma frequencies missed the measured ones by 13% in the median and were mostly too high, most of all in the magnets Fe and FeSn, at 1.7 and 2.6 times the measured."}, "notes": ["BoltzTraP2 interpolated the bands from 1572 irreducible k-points. The sums over the Fermi surface are at 300 K, without spin–orbit coupling. The plasma frequency is Drude's, unscreened. All electrons are taken to have one mean free path λ, which isn't calculated. Correlations that make electrons heavier are left out."], "values": {"plasma_frequency_eV": 4.23, "rms_fermi_velocity_1e5_m_per_s": 6.97, "resistivity_times_mean_free_path_1e-16_ohm_m2": 20.1, "lowest_plasma_frequency_eV": 4.12, "highest_plasma_frequency_eV": 4.29, "resistivity_times_mean_free_path_along_best_axis_1e-16_ohm_m2": 19.7, "resistivity_times_mean_free_path_along_worst_axis_1e-16_ohm_m2": 21.2}, "structure": {"cell": {"a": 8.815, "c": 13.008}, "sites": [["Y", "3a", 0, 0, -0.0001], ["Mg", "3a", 0, 0, 0.297], ["Zn", "3a", 0, 0, 0.5591], ["Zn", "3a", 0, 0, 0.7611], ["Zn", "9b", 0.1641, 0.8359, 0.1486], ["Zn", "9b", 0.1699, 0.8301, 0.5001], ["Zn", "9b", 0.1704, 0.8296, 0.8414], ["Zn", "18c", 0.0345, 0.3628, 0.33]], "relaxed_in": "r²SCAN", "starting_structure": "a calculated one from the Alexandria database"}, "ground_state": {"method": "r²SCAN", "program": "dft", "energy_above_hull_meV_per_atom": 22, "magnetic_order": "none"}, "notes_on_the_results": {"notes": ["The plasma frequency is 4.29 eV in the ab plane and 4.12 along c, with a root mean square of 4.23. On their own k-mesh, these sums have 0.22 states per eV and atom at the Fermi level.", "The resistivity times λ is 19.7 × 10⁻¹⁶ Ω m² in the ab plane and 21.2 along c, with a harmonic mean of 20.1."]}, "run_times": {"this_property": ["r²SCAN single point with band energies, 9 runs (19 atoms, 175 k-points): from 18 s (bands at 44 k-points) to 4.8 min (bands at 1,572 k-points) on 16 vCPUs (AMD EPYC), summing to 13 min.", "BoltzTraP2, band interpolation and Boltzmann transport, 5 runs (19 atoms, 6 bands): from 4 s (44 irreducible k-points) to 28 s (1,572 irreducible k-points) on 4 vCPUs (AMD EPYC), summing to 56 s.", "Together these used 3.5 vCPU-hours."]}}